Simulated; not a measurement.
{"formula": "Fe2Pd(P2O7)2", "space_group": "P2_1/c", "property": "effective masses", "method": {"name": "r²SCAN+U without spin–orbit coupling or phonons, as the bare bands' conductivity masses, averaged over each edge's carriers at 300 K", "program": "The DFT code and BoltzTraP2 26.3.1"}, "notes": ["A carrier's mass is the harmonic mean over directions.", "The distance to the next band is the least at one k-point, among the states within 0.1 eV of the edge.", "The moments are held in their order, which a real crystal may have lost at 300 K. Another order, even of nearly the same energy, can halve or double a heavy mass.", "Values are capped at 50 mₑ. A heavier mass is only rough, and the interpolation's noise can make it far too light.", "These masses can depend strongly on the U, and with the same U two codes differed by a quarter in one of our tests. Real carriers in such a crystal may hop as small polarons, which are left out.", "The remaining notes are on the crystal's structure and ground state.", "In our tests on oxides, the gap in r²SCAN with a U missed measured ones by 0.5 eV on average, and was about as often too wide as too narrow.", "r²SCAN+U can choose the wrong magnetic order, or give one to a crystal that really has none."], "caution": "Some of these results are doubtful; see the notes after them.", "values": {"electron_mass_mₑ": "over 50", "electron_masses_by_direction_mₑ": {"at 28° from [101]": "over 50", "along b": "over 50", "at 22° from [10−1]": "over 50"}, "electron_density_of_states_mass_mₑ": 23, "effective_density_of_conduction_states_at_300_K_per_cm3": 2.8e+21, "distance_to_the_next_conduction_band_of_its_spin_eV": 0.0, "hole_mass_mₑ": "over 50", "hole_masses_by_direction_mₑ": {"along c": "over 50", "normal to the bc plane": "over 50", "along b": "over 50"}, "hole_density_of_states_mass_mₑ": 19, "effective_density_of_valence_states_at_300_K_per_cm3": 2.1e+21, "distance_to_the_next_valence_band_of_its_spin_eV": 0.0}, "structure": {"cell": {"a": 6.672, "b": 5.213, "c": 17.014, "beta": 110.92}, "sites": [["Fe", "4e", 0.2193, 0.2529, 0.3792], ["Pd", "2a", 0, 0, 0], ["P", "4e", 0.1134, 0.2455, 0.6685], ["P", "4e", 0.4494, 0.2253, 0.5939], ["O", "4e", 0.0185, 0.525, 0.8796], ["O", "4e", 0.0337, -0.0052, 0.1222], ["O", "4e", 0.1347, 0.228, 0.2585], ["O", "4e", 0.2622, 0.21, 0.0106], ["O", "4e", 0.3507, 0.2209, 0.6669], ["O", "4e", 0.3782, 0.5747, 0.3824], ["O", "4e", 0.4744, 0.0441, 0.4114]], "relaxed_in": "r²SCAN+U (U = 2.5 eV on Fe)", "starting_structure": "a guess, made by putting other elements into another crystal's structure, and relaxing or resizing it with learned potentials"}, "ground_state": {"method": "r²SCAN+U", "program": "dft", "energy_above_hull_meV_per_atom": 0, "magnetic_order": "antiferromagnetic"}, "notes_on_the_results": {"notes": ["Electrons: 63 mₑ at 28° from [101], 180 along b and 240 at 22° from [10−1], with a harmonic mean of 120. Their density-of-states mass, with all bands and valleys, is 23.0 mₑ. At the edge's own wavevector, the next band of its spin lies 0.04 eV higher. Among the states within 0.1 eV of the edge, that vertical distance falls to zero.", "Holes: 59 mₑ along c, 140 normal to the bc plane and 270 along b, with a harmonic mean of 110. Their density-of-states mass, with all bands and valleys, is 19.3 mₑ. At the edge's own wavevector, the next band of its spin lies 0.03 eV lower. Among the states within 0.1 eV of the edge, that vertical distance falls to zero.", "The gap of these bands, 1.95 eV, is well under HSE06's, 3.37, but HSE06 can overstate the gaps of such compounds, so either may be the nearer.", "The magnetic cell is twice as large as the crystal's primitive cell. That folds the bands, so the next band can be the same one, brought from another wavevector.", "The interpolation failed our checks on a uniform k-mesh of 48 points, so these masses are from one of 144, with any finer points near the band edges."], "on_the_method": {"known_error": "We have no test on magnets or on bands as narrow as its electrons' and holes', whose masses depend strongly on the functional and the U, and whose real carriers often hop as small polarons."}}, "run_times": {"this_property": ["r²SCAN+U single point with band energies, 14 runs (84 atoms, 40 k-points, spin-polarised): from 1.8 min (bands at 1 k-point) to 14 min (bands at 160 k-points) on 16 vCPUs (AMD EPYC), summing to 2.1 h.", "BoltzTraP2, band interpolation and Boltzmann transport, 2 runs (84 atoms, 56 bands): 5 s (20 irreducible k-points) and 6 s (155 irreducible k-points) on 4 vCPUs (Intel Xeon).", "Together these used 34 vCPU-hours."]}}